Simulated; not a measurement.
{"formula": "La2FeCuN", "space_group": "P4/mmm", "property": "magnetic moments under pressure", "method": {"name": "r²SCAN, from cells of slightly less and more volume with the shape and atoms relaxed, at 0 K", "program": "dft", "known_error": "In our tests of r²SCAN on three strongly magnetic metals, the net moment's fall with pressure was within 12% of the measured one in two of them, but three times too small in YFe₂, and in 29 crystals whose d ln m/d ln V was 1 or more, another meta-GGA found no magnetic order in half, and typically differed by a factor of two in the rest."}, "notes": ["The remaining notes are on the crystal's structure and ground state.", "r²SCAN can give a metal moments that are too large, or that the real one lacks, and can choose the wrong order.", "r²SCAN puts the magnetic metals Cr, Fe and Co too low in energy beside many of their compounds, so this crystal's energy above the hull may be too high."], "structure": {"cell": {"a": 5.254, "c": 3.655}, "sites": [["La", "2e", 0, 0.5, 0.5], ["Fe", "1a", 0, 0, 0], ["Cu", "1c", 0.5, 0.5, 0], ["N", "1b", 0, 0, 0.5]], "relaxed_in": "r²SCAN", "starting_structure": "a calculated one from the Alexandria database"}, "values": {"log_moment_slope_with_log_volume": 0.99, "hydrostatic_bulk_modulus_GPa": 86.8}, "ground_state": {"method": "r²SCAN", "program": "dft", "energy_above_hull_meV_per_atom": 99, "magnetic_order": "antiferromagnetic"}, "notes_on_the_results": {"notes": ["With 2% less and more volume (steps of 0.02 in ln V), and the shape and atoms relaxed, in the same magnetic order, the pressure changes by +1.81 and −1.66 GPa, which is a bulk modulus of 86.8 GPa. Each 1% of volume changes a by 0.38% and c by 0.24%.", "The integral of the spin density's size, which is 0.62 μB per atom, changes by −2.00% when squeezed and by +1.95% when stretched, so d ln m/d ln V is 0.99."]}, "run_times": {"this_property": ["r²SCAN relaxation in a fixed cell, 5 runs (10 atoms, 490 k-points, spin-polarised, 1 step): 12 to 16 s each on 16 vCPUs (AMD EPYC), summing to 72 s."]}}